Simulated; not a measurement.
{"formula": "CaCuCrS3", "space_group": "P2_1/m", "property": "surface energy and band edges", "of": {"face": "(0 0 1)", "termination": "S, with S at 0.14 Å and Cr at 0.22 Å beneath it as cut"}, "method": {"name": "r²SCAN on a slab, with HSE06 for the band edges that are marked so", "program": "dft", "known_error": "Magnets with a gap are untested, and on ten faces of other crystals ionisation energies were on average 0.8 eV too low in r²SCAN and 0.4 eV off in HSE06, and up to 1.7 and 1.1 too low."}, "notes": ["The slab was started in the crystal's magnetic order, and no other was tried at the face.", "The band edges are the crystal's own, and leave out the face's states in the gap.", "The moments are sizes, for each element's outermost atoms, however deep those lie. Each is within a sphere whose radius is about 0.4 of its atom's shortest bond, so a change in that bond at the face changes the value by that alone.", "The cut breaks 7.4 Ca–S (3.03 Å) and 7.4 Cr–S (2.41 Å) bonds per nm², for the two new faces together.", "The slab's atoms weren't shaken in DFT, so any distortion that orders the orbitals at the face may have been missed. In our tests with a U on six faces whose ions have a choice of orbitals, shaking lowered two surface energies, by 12 and 23%.", "The slab is bare and stoichiometric. A learned potential (PET-OMat) chose its cut and starting positions, from which r²SCAN relaxed it, with its middle held. A reconstruction may have been missed.", "The remaining notes are on the crystal's structure and ground state.", "r²SCAN can choose the wrong magnetic order, or give one to a crystal that really has none."], "caution": "The crystal's structure or ground state is in some doubt; see the notes after the results.", "values": {"surface_energy_J_per_m2": 0.59, "ionisation_energy_eV": 5.15, "electron_affinity_eV": 4.44, "ionisation_energy_hse06_eV": 5.59, "electron_affinity_hse06_eV": 4.13, "gap_at_face_eV": 0.22, "empty_surface_states_below_conduction_bottom_eV": 0.48, "tensile_surface_stress_averaged_over_directions_N_per_m": 1.9, "outer_atoms_move_out_from_slab_middle_A": {"S": 0.02}, "moment_within_spheres_of_topmost_atoms_μB": {"Cr": 2.78}, "their_moment_within_spheres_in_the_crystal_μB": {"Cr": 2.76}}, "structure": {"cell": {"a": 7.368, "b": 3.668, "c": 8.228, "beta": 104.81}, "sites": [["Ca", "2e", 0.2023, 0.25, 0.2525], ["Cu", "2e", 0.0857, 0.25, 0.5904], ["Cr", "2e", 0.669, 0.25, 0.1559], ["S", "2e", 0.1151, 0.25, 0.8716], ["S", "2e", 0.554, 0.25, 0.8546], ["S", "2e", 0.7478, 0.25, 0.4676]], "relaxed_in": "r²SCAN", "starting_structure": "a calculated one from the Open Quantum Materials Database", "slab": {"atoms": 72, "thickness_A": 23.9, "surface_cell": {"a": 3.67, "b": 14.74, "gamma": 90.0}}}, "ground_state": {"method": "r²SCAN", "program": "dft", "energy_above_hull_meV_per_atom": 61, "magnetic_order": "antiferromagnetic"}, "notes_on_the_results": {"notes": ["The remaining notes are on the crystal's structure and ground state.", "Without a U, the gap in r²SCAN of a compound with moments on an open d shell can be several times too narrow."]}, "run_times": {"this_property": ["The learned potential PET-OMat, first guess at the structure, which DFT may not use (24 atoms): 9 s on 4 vCPUs (Intel Xeon).", "The learned potential PET-OMat, screening and relaxations of candidate slabs, 3 runs (at most 96 atoms): from 35 s (1 face) to 2.9 min (13 faces) on 16 vCPUs, summing to 5.0 min.", "r²SCAN relaxation in a fixed cell, 6 runs (spin-polarised, cell with vacuum): from 51 s (48 atoms, 18 k-points, 5 steps) to 1.8 min (72 atoms, 12 k-points, 4 steps) on 16 vCPUs, summing to 7.5 min.", "r²SCAN single point, 11 runs (spin-polarised): from 17 s (24 atoms, 80 k-points) to 1.9 min (72 atoms, 16 k-points, cell with vacuum) on 16 vCPUs, summing to 11 min.", "r²SCAN single point (24 atoms, 10 k-points, spin-polarised, cell with vacuum): 61 s on 4 vCPUs (Intel Xeon).", "r²SCAN single point with band energies, 4 runs (spin-polarised): from 29 s (24 atoms, 48 k-points, bands at 1 k-point) to 14 min (48 atoms, 32 k-points, bands at 26 k-points, cell with vacuum) on 16 vCPUs (Intel Xeon), summing to 21 min.", "r²SCAN single point with band energies (24 atoms, 18 k-points, bands at 1 k-point, spin-polarised): 26 s on 4 vCPUs (Intel Xeon).", "HSE06 single point with band energies (24 atoms, 18 k-points, bands at 3 k-points, spin-polarised): 92 s on 16 vCPUs (Intel Xeon).", "HSE06 single point, 3 runs (spin-polarised, cell with vacuum): from 1.9 min (24 atoms, 10 k-points) to 30 min (48 atoms, 10 k-points) on 16 vCPUs (Intel Xeon), summing to 38 min.", "Together these used 23 vCPU-hours.", "These runs were for 3 cuts of its faces together."]}}